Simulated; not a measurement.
{"formula": "LaNiO3", "space_group": "I4/mcm", "property": "band gap", "method": {"name": "HSE06, without phonons or spin–orbit coupling", "program": "dft", "known_error": "In our tests HSE06 and r²SCAN disagreed on which magnets are half-metals, as on Co₂MnSi and Co₂FeSi, and we have no test of one spin's gap against measurement."}, "notes": ["HSE06 exaggerates a metal's splitting of the spins, and can make a half-metal of one that really has no such gap, or no moments.", "The calculation keeps the crystal's symmetry, so it could miss a gap that needs orbitals or charges to order, or atoms to pair.", "The remaining notes are on the crystal's structure and ground state.", "r²SCAN+U can choose the wrong magnetic order, or give one to a crystal that really has none."], "caution": "The crystal's structure or ground state is in some doubt; see the notes after the results.", "structure": {"cell": {"a": 5.402, "c": 7.774}, "sites": [["La", "4b", 0, 0.5, 0.25], ["Ni", "4c", 0, 0, 0], ["O", "4a", 0, 0, 0.25], ["O", "8h", 0.2069, 0.7069, 0]], "relaxed_in": "r²SCAN+U (U = 2.4 eV on Ni)", "starting_structure": "a calculated one from the Open Quantum Materials Database"}, "values": {"band_gap_eV": 0.0, "gap_of_one_spin_eV": 3.67, "sizes_of_the_largest_moments_within_atomic_spheres_μB": {"Ni": 1.18}}, "measured": ["Measured on LaNiO3 (phase not stated): band gap 0 eV (metallic, no gap).", "Measured on LaNiO3 (R-3c): band gap 0 eV (a metal, no gap)."], "ground_state": {"method": "r²SCAN+U", "program": "dft", "energy_above_hull_meV_per_atom": 0, "band_gap_eV": 0.0, "magnetic_order": "ferromagnetic"}, "notes_on_the_results": {"notes": ["It is a half-metal in HSE06: the minority spin has a gap of 3.67 eV, with the Fermi level about 1.5 eV above the gap's lower edge.", "In r²SCAN+U it is a half-metal too.", "The remaining notes are on the crystal's structure and ground state.", "The crystal's relaxation began in space group Fmmm with 10 atoms in the primitive cell, and ended within 0.03 Å of the higher symmetry of space group I4/mcm.", "The crystal comes out as a metal with its U, which suits insulators: a U favours moments, and an order of charges or orbitals that would open a gap can be missed."]}, "run_times": {"this_property": ["HSE06 single point with band energies, 2 runs (10 atoms, 5×5×5 k-mesh, bands at 13 k-points, spin-polarised): 24 to 52 s each on 16 vCPUs.", "PBEsol+U single point, 6 runs (10 atoms, 3×3×3 k-mesh, spin-polarised): 4 to 11 s each on 4 vCPUs (Intel Xeon), summing to 42 s.", "PBEsol+U search for the lowest filling of the orbitals (10 atoms, 3×3×3 k-mesh, spin-polarised, light settings): 32 s on 4 vCPUs (Intel Xeon).", "Together these used 25 vCPU-minutes."]}}